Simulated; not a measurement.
{"formula": "ZnGeN2", "space_group": "Pna2_1", "property": "an insulator's quasiparticle gap, as photoemission measures it", "method": {"name": "G₀W₀, starting from the crystal as relaxed in r²SCAN", "program": "dft", "settings": {"start": "HSE06"}, "as_run": ["G₀W₀ from HSE06, by the DFT code, on the structure that r²SCAN relaxed in the DFT code, with the screening's full dependence on frequency and without spin–orbit coupling or phonons. G₀W₀'s gap includes the effect of the self-energy's off-diagonal terms."], "by_quantity": ["band gap, least direct gap: G₀W₀ from HSE06"], "in_general": "One step of many-body perturbation theory corrects a starting functional's band edges for screened exchange and correlation. Excitons, phonons and spin–orbit coupling, which usually lower absorption edges, are left out. Started from r²SCAN it averaged 0.1 eV above 24 simple solids' measured gaps, and started from HSE06 0.3, scattering by 0.2. Those tests extrapolated the basis, where this calculation takes the DFT code's correction for it, and their errors needn't hold where compact d or f levels form a band edge. None of these tests had the self-energy's off-diagonal terms. The DFT code calculates the quasiparticle levels. Our own scripts extrapolate them in k-points, apply the DFT code's correction for the incomplete basis and the effect of its off-diagonal terms, interpolate the corrections onto the crystal's denser bands, and for heavy atoms may estimate spin–orbit coupling from its effect in r²SCAN."}, "caution": "Some of these results are doubtful; see the notes after them.", "structure": {"cell": {"a": 5.447, "b": 6.425, "c": 5.188}, "sites": [["Zn", "4a", 0.0837, 0.1246, 0], ["Ge", "4a", 0.0767, 0.6254, 0.0008], ["N", "4a", 0.0661, 0.61, 0.3595], ["N", "4a", 0.0979, 0.1403, 0.3929]], "relaxed_in": "r²SCAN", "starting_structure": "a measured one from the Crystallography Open Database"}, "values": {"band_gap_by_G₀W₀_from_HSE06_in_eV": 3.99, "least_direct_gap_by_G₀W₀_from_HSE06_in_eV": 3.99, "excess_of_the_least_direct_gap_over_the_band_gap_by_G₀W₀_from_HSE06_in_eV": 0}, "notes_on_the_results": {"notes": ["G₀W₀ from HSE06, by the DFT code, on the structure that r²SCAN relaxed in the DFT code, with the screening's full dependence on frequency and without spin–orbit coupling or phonons. G₀W₀'s gap includes the effect of the self-energy's off-diagonal terms.", "Band gap by G₀W₀: 3.99 eV, direct, at Γ.", "In HSE06, G₀W₀'s two edge states lie 3.26 eV apart. With bare exact exchange in place of HSE06's exchange and correlation they would lie 10.5 eV apart, so screening and the bands' mixing together take back 6.5 eV. The quasiparticles' weights Z are 0.80 at the top and 0.83 at the bottom.", "Convergence: 32 k-points, with the screening and the empty bands cut off at 100 eV, give an unconverged 3.72 eV between the two states that form the edges once the basis is corrected, but before the bands mix. Extrapolating the mesh, from 16 and 32 points, changes that by −0.01 eV. The DFT code's own correction for the incomplete basis, taken from two further runs on that finer mesh, one without it and one with it and with the program's own choice of bands and screening cutoff, changes it by +0.29 eV. The self-energy's off-diagonal terms, which let the bands mix, are from one more run on that mesh, and change the gap by −0.01 eV. The numerical error is about ±0.25 eV, mostly from the basis. That error's share from the basis isn't measured for this crystal, but is taken as 40% of the correction, and at least 0.25 eV. That of the mixing isn't estimated, and is left out.", "Where HSE06 mixes Zn's filled 3d levels into the valence top, the off-diagonal terms can undo part of that and raise the top, though no second code has checked by how much. The weights Z, the gaps between the same states and any remark on the bands' order are for the states before they mix. The compact d levels of Zn converge very slowly with the basis in GW, so where they form a band edge, the gap rests on the DFT code's correction for that basis, and may be off by a few tenths of an eV. But its accuracy isn't established for Zn, where the error may be larger. Spin–orbit coupling changes r²SCAN's gap by under 0.02 eV.", "The self-energy's off-diagonal terms, which G₀W₀ usually leaves out, are included here. They change its band gap by −0.01 eV, and that figure may be off by an amount that isn't measured for this crystal."], "on_the_method": {"caveats": ["Where HSE06 mixes Zn's filled 3d levels into the valence top, the off-diagonal terms can undo part of that and raise the top, though no second code has checked by how much. The weights Z, the gaps between the same states and any remark on the bands' order are for the states before they mix. The compact d levels of Zn converge very slowly with the basis in GW, so where they form a band edge, the gap rests on the DFT code's correction for that basis, and may be off by a few tenths of an eV. But its accuracy isn't established for Zn, where the error may be larger.", "The self-energy's off-diagonal terms, which G₀W₀ usually leaves out, are included here. They change its band gap by −0.01 eV, and that figure may be off by an amount that isn't measured for this crystal.", "The numerical error is about ±0.25 eV, mostly from the basis. That error's share from the basis isn't measured for this crystal, but is taken as 40% of the correction, and at least 0.25 eV. That of the mixing isn't estimated, and is left out."], "uncertainty_of_the_calculation": {"band gap": "0.25 eV"}}}, "run_times": {"this_calculation": ["G₀W₀@HSE06 quasiparticle energies with their ground state (16 atoms, 16 k-points, 484 bands, 100 eV screening cutoff): 70 s on 4 vCPUs (AMD EPYC).", "G₀W₀@HSE06 quasiparticle energies with their ground state (16 atoms, 32 k-points, 484 bands, 100 eV screening cutoff): 41 s on 16 vCPUs (Intel Xeon).", "G₀W₀@HSE06 quasiparticle energies without the basis correction, with their ground state (16 atoms, 32 k-points, 484 bands, 100 eV screening cutoff): 7.0 min on 4 vCPUs (Intel Xeon).", "G₀W₀@HSE06 quasiparticle energies with the basis correction, with their ground state (16 atoms, 32 k-points, 332 bands, 101 eV screening cutoff): 5.8 min on 4 vCPUs (Intel Xeon).", "G₀W₀@HSE06 quasiparticle energies with the basis correction and off-diagonal terms, with their ground state (16 atoms, 32 k-points, 332 bands, 101 eV screening cutoff): 4.5 min on 4 vCPUs (Intel Xeon).", "r²SCAN single point with band energies (16 atoms, 54 k-points, bands at 7 k-points): 8 s on 4 vCPUs (AMD EPYC).", "r²SCAN+SOC single point with band energies (16 atoms, 54 k-points, with a search for the band edges over many further k-points): 18 s on 16 vCPUs (AMD EPYC).", "Together these used 90 vCPU-minutes."]}}